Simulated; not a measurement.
{"formula": "HoMoB4", "space_group": "Pbam", "property": "point defect", "of": {"defect": "Al on B's site", "site": ["B", "4h", 0.2132, 0.8139, 0.5]}, "method": {"name": "DD-RSH-CAM supercell at one k-point, with the atoms held where r²SCAN left them after a search in PBEsol, and corrected for its size", "program": "VASP 6.6.1, with our DFT code for the band gap and the permittivities, and pydefect 0.10.1 for the correction"}, "notes": ["An electron that might trap itself beside it wasn't sought. Only the nearest neighbours are listed, so longer bonds may be left out.", "The remaining notes are on the crystal's structure and ground state.", "Ho is calculated as trivalent, with its 4f electrons held in the core, so their moment and levels are left out. Its PAW file is pslibrary's, regenerated with an added f projector that was set by agreement with VASP.", "In an intermetallic compound, boride, carbide or silicide of a transition metal, the gap in r²SCAN can be too wide as well as too narrow."], "values": {"host_band_gap_eV": 0.37, "stable_charges": [0], "transition_levels": []}, "structure": {"cell": {"a": 6.003, "b": 11.597, "c": 3.609}, "sites": [["Ho", "4g", 0.1274, 0.1494, 0], ["Mo", "4g", 0.129, 0.4168, 0], ["B", "4h", 0.0238, 0.6937, 0.5], ["B", "4h", 0.1142, 0.5476, 0.5], ["B", "4h", 0.1333, 0.9682, 0.5], ["B", "4h", 0.2132, 0.8139, 0.5]], "relaxed_in": "r²SCAN", "starting_structure": "a calculated one from the Materials Project"}, "ground_state": {"method": "r²SCAN", "program": "our DFT code", "energy_above_hull_meV_per_atom": 0, "magnetic_order_without_4f_moments": "none"}, "notes_on_the_results": {"notes": ["Charges from +2 to −2 were calculated, in a supercell of 96 atoms whose images lie 9.4 Å apart. There, at one mean-value k-point, away from Γ, VASP relaxed 17 defect structures with PBEsol, and then, with r²SCAN, the best at each charge that the defect held. A relaxation stops, often at its first step in the second functional, once it is predicted to gain under 4 meV more in the first or 8 meV in the second, and that gain is counted. One that runs out of steps may have up to 50 meV left. The size correction (after Kumagai and Oba) uses a static permittivity of 29 to 35 by axis, from our DFT code's perturbation theory with r²SCAN. That functional gives this crystal a direct gap of only 0.46 eV, so the permittivity is a rough one, from a coarse k-mesh that avoids the points of high symmetry. Of three sites it is on the one that is lowest at a charge of 0, by 0.37 and 1.39 eV in PBEsol. Its other charges were started only there, and on another site its levels may differ. Of the four sites that B has, only three were calculated.", "VASP then ran DD-RSH-CAM on two of the defect's structures and on the perfect cell, with the atoms held. Those are the states that were stable in r²SCAN or might become so, and the hybrid hasn't tested any other charge. The valence-band top is the perfect cell's highest level, moved by r²SCAN's step from its k-point to the true top, and the gap of 0.4 eV is DD-RSH-CAM's by our DFT code. The 4f electrons of Ho are held in the core, so any band edge, level or trapping that they would bring is left out. DD-RSH-CAM's share of exact exchange falls from 100% at short range to 3% at long range, which is the inverse of the crystal's electronic permittivity, and is half way between at 0.3 Å. Where a band edge is made of d levels whose shell isn't full, DD-RSH-CAM's gap can be far too wide: by 1 to 3 eV in the monoxides from MnO to NiO (Liu et al., 2020, J. Phys.: Condens. Matter 32, 015502). In our tests it is 0.7 eV too wide in TiO₂, whose shell is empty, and in LiCoO₂, whose cobalt has no moment, it is 6.5 eV where HSE06 gives 4.2.", "The defect is neutral at every Fermi level, with no level found in the gap. No positive state was found to be stable in the gap (though the crossing (+1/0) lies only 0.23 eV inside the valence band). No negative state was found to be stable in the gap.", "Counting from the valence-band top, the study from r²SCAN's energies, in HSE06's gap of 0.5 eV, has no level in the gap.", "At a charge of 0, it has 3 B at 1.98 to 2.08 Å, where B had 3 B at 1.80 to 1.87 Å."], "on_the_method": {"known_error": "This sort of defect wasn't checked systematically, but donors' levels deeper than 0.1 eV were 0.4 eV from measured ones on average, and anion vacancies' 0.2 eV."}}, "run_times": {"this_property": ["Our DFT code, r²SCAN DFPT permittivity and Born charges with their ground state, 2 runs (24 atoms): 70 s (30 k-points) and 6.8 min (162 k-points, 320-point k-mesh for the field's response in a reduced basis) on 16 vCPUs (AMD EPYC).", "Our DFT code, RPA@r²SCAN dielectric matrix at one q-point with its ground state (24 atoms, 4 k-points, 1,048 empty bands, 150 eV screening cutoff): 54 s on 16 vCPUs (Intel Xeon).", "Our DFT code, DD-RSH-CAM single point (24 atoms, 64 k-points): 94 s on 16 vCPUs (AMD EPYC).", "Our DFT code, DD-RSH-CAM's screened stand-in single point with band energies (24 atoms, 64 k-points, bands at 6 k-points): 7.2 min on 16 vCPUs (Intel Xeon).", "Our DFT code, r²SCAN single point (24 atoms, 32 k-points): 18 s on 4 vCPUs (Intel Xeon).", "Our DFT code, HSE06 single point with band energies (24 atoms, 64 k-points, bands at 6 k-points): 5.6 min on 16 vCPUs (Intel Xeon).", "Our DFT code, r²SCAN single point with band energies (24 atoms, 72 k-points, bands at 4 k-points): 20 s on 4 vCPUs (Intel Xeon).", "Our DFT code, r²SCAN DFPT Γ-point phonons with their ground state (24 atoms, 30 k-points): 23 min on 16 vCPUs (Intel Xeon).", "pydefect, finite-size charge corrections, 15 runs: 2 to 3 s each on 4 vCPUs (AMD EPYC), summing to 35 s.", "Its runs, timed or not, include those on the perfect crystal, and the semilocal search for the defect's structures."]}}